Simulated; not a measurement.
{"formula": "AgNiNpO6", "space_group": "P-31c", "property": "magnetic ground state among collinear orders", "method": {"name": "r²SCAN+U (U = 2.4 eV on Ni and 1 eV on Np)", "program": "dft", "known_error": "On oxides and halides with a U in our tests, it told rightly whether a magnet has a net moment or is an antiferromagnet in 158 of 184, missed measured ordered moments by 0.3 μB on average, and gave an order to 10 of 11 that really have none."}, "notes": ["The moments are spins alone, and a site's is that within a sphere whose radius is about 0.4 of its atom's shortest bond.", "The values with spin–orbit coupling rest on a further run, with no atom moved and the spins started along c. All the others leave it out.", "The polarisation is averaged over about 0.1 eV.", "Moments that are too large can reverse the polarisation's sign, as they do in iron."], "caution": "Some of these results are doubtful; see the notes after them.", "structure": {"cell": {"a": 5.223, "c": 9.29}, "sites": [["Ag", "2b", 0, 0, 0], ["Ni", "2c", "1/3", "2/3", 0.25], ["Np", "2d", "2/3", "1/3", 0.25], ["O", "12i", -0.002, 0.3483, 0.6359]], "relaxed_in": "r²SCAN+U (U = 2.4 eV on Ni and 1 eV on Np)", "starting_structure": "a calculated one from the Alexandria database"}, "values": {"magnetic_order": "ferrimagnetic", "kind_of_order_is_decided_in_this_method": true, "net_moment_μB_per_formula_unit": 0.08, "magnetisation_T": 0.008, "site_moments_μB": {"Ag": -0.55, "Ni": 1.41, "Np": 0.03, "O": -0.14}, "spin_polarisation_at_fermi_level_percent": 12, "with_spin_orbit": {"sizes_of_spin_moments_μB": {"Ag": 0.52, "Ni": 1.42}, "net_spin_moment_μB_per_formula_unit": 0.22}, "without_it_on_the_same_k_points": {"sizes_of_spin_moments_μB": {"Ag": 0.55, "Ni": 1.41}, "net_spin_moment_μB_per_formula_unit": 0.08}, "list_of_orders": [{"order": "the ground state's order (spins opposed in all of the Ag–Ni pairs at 3.81 Å, none of the Ni–Ni pairs at 5.22 Å and none at 5.54 Å)", "energy_meV_per_magnetic_atom": 0}, {"order": "spins opposed in half of the Ag–Ni pairs at 3.81 Å, none of the Ni–Ni pairs at 5.22 Å and all at 5.54 Å", "energy_meV_per_magnetic_atom": 19.5}, {"order": "spins opposed in half of the Ag–Ni pairs at 3.81 Å, 2/3 of the Ni–Ni pairs at 5.22 Å and 1/3 at 5.54 Å", "energy_meV_per_magnetic_atom": 21}]}, "ground_state": {"method": "r²SCAN+U", "program": "dft", "energy_above_hull_meV_per_atom": 168}, "notes_on_the_results": {"notes": ["By their coarse meshes of k-points, the list's energies can be several meV off.", "Spins are opposed in all of the Ag–Ni pairs at 3.81 Å and in none of the Ag–Ag pairs at 4.65 Å.", "This is the lowest state found from nine collinear starts. The list's distances and energies, per Ag or Ni atom, are from rougher runs with fewer k-points, on the structure relaxed from parallel spins. Some spins of a parallel start turned over by themselves, so there is no relaxed parallel state to compare with. The list leaves out further states, from +24 up.", "The electrons with a U may settle in several states, and this is the lowest that a search found in this cell.", "The minority spin has a gap of 0.84 eV, with the Fermi level within 0.05 eV of its lower edge.", "The crystal comes out as a metal with its U, which suits insulators: a U favours moments, and an order of charges or orbitals that would open a gap can be missed.", "Spin–orbit coupling takes the ground state's density of states at the Fermi level from 0.25 to 0.31 per eV per atom."]}}